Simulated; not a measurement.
{"formula": "TaRuZn", "space_group": "Cmcm", "property": "orbital make-up of the electronic states", "method": {"name": "r²SCAN, with Löwdin's projections of the states", "program": "our DFT code", "known_error": "In our tests on 61 crystals, our DFT code and VASP agreed within 0.05 eV on a centre and 1 point on a share nine times in ten, but another choice of orbitals often changes a share by 10 to 60% of itself, and typically moves a centre by 0.1 eV, or by 0.3 for an early metal's d and 0.7 for a metal's p."}, "notes": ["Our DFT code projects the states on free atoms' orbitals, made orthogonal by Löwdin's method, and our own script averages over energy, so counts and shares are approximate.", "A shell's centre is the mean energy of the middle 80% of its filled states, over all its element's atoms, and its marks are the means around their 10% and 90% points. Its count includes its share of the bonds, so a formally empty shell has one too.", "In our tests against measurement (in arXiv:1505.05245 and arXiv:2007.11150), r²SCAN put the d states of Zn and Cd 1.6 to 3.2 eV too high.", "Energies are from the Fermi level, and states are counted down to −12 eV, or −17 for Ta 5d and Zn 3d. A shell may have gaps between its marks, so its centre is a mean and needn't be a level. Weight in a distant band can pull a mark far out, and the centre too.", "Densities of states are of both spins, and are converged to about 5%, except beside narrow peaks and in dips. Those at the Fermi level are averaged over about 0.1 eV, so beside a steep edge they take in its tail.", "The rest of the states lies in shells that aren't named, such as most elements' outer s, or in no orbital, as between the atoms. Most metals' empty p shells aren't projected on, so their neighbours' counts and shares take in part of that weight.", "These states are calculated without spin–orbit coupling, which would split Ta 5d."], "values": {"filled_shells": {"Ta 5d": {"electrons_per_atom": 4.0, "centre_eV": -2.59, "lower_mark_eV": -5.3, "upper_mark_eV": -0.7}, "Ru 4d": {"electrons_per_atom": 7.5, "centre_eV": -2.77, "lower_mark_eV": -4.8, "upper_mark_eV": -1.2}, "Zn 3d": {"electrons_per_atom": 9.9, "centre_eV": -7.59, "lower_mark_eV": -8.0, "upper_mark_eV": -7.0}}, "states_at_the_fermi_level_per_eV_per_atom": 0.36, "mean_states_per_eV_per_atom_in_ranges_from_the_fermi_level": {"−1.5 to 0 eV": 0.64, "−0.3 to 0 eV": 0.35, "0 to 0.3 eV": 0.39, "0 to 1.5 eV": 0.49}, "shares_at_the_fermi_level_percent": {"Ta 5d": 42, "Ru 4d": 26, "Zn 3d": 1, "the rest": 31}, "states_at_the_fermi_level_per_eV_per_atom_of_its_element": {"Ta 5d": 0.45, "Ru 4d": 0.27, "Zn 3d": 0.012}}, "structure": {"cell": {"a": 4.186, "b": 8.831, "c": 5.016}, "sites": [["Ta", "4c", 0, 0.2821, 0.25], ["Ru", "4c", 0, 0.6045, 0.25], ["Zn", "4a", 0, 0, 0]], "relaxed_in": "r²SCAN", "starting_structure": "a calculated one from the Alexandria database"}, "ground_state": {"method": "r²SCAN", "program": "our DFT code", "energy_above_hull_meV_per_atom": 78, "magnetic_order": "none"}, "notes_on_the_results": {"notes": ["Within 1.5 eV of the Fermi level the density of states, per eV and atom and averaged over about 0.1 eV, is highest (1.07) at −1.00 eV. Within 1.5 eV of the Fermi level it is lowest (0.34) at −0.20 eV."]}, "run_times": {"this_property": ["Our DFT code, r²SCAN single point with density of states (6 atoms, 567 k-points, 3,757-point k-mesh for the density of states): 19 s on 16 vCPUs (AMD EPYC)."]}}